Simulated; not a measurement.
{"material": "amorphous C₅₈H₂₃Si₁₃N₆ at 2.253 g/cm³", "family": "covalent amorphous films", "design": {"base": "C", "second": "N", "second_percent": 6, "third": "Si", "third_percent": 13, "fourth": "H", "fourth_percent": 23, "packing": 82}, "nominal_atomic_percent": {"C": 58.0, "H": 23.0, "N": 6.0, "Si": 13.0}, "method": "One cell of this glass, which learned potentials quenched from the melt and DFT then relaxed. One cell's values scatter about the glass's. Springs hindered gas molecules from forming while it was hot, and where there is Si they also hinder any O from bonding to C or H. The density is an input. So fast a quench leaves far more dangling bonds than a real film has, and the composition may really crystallise or unmix. VASP then calculated the cells in r²SCAN+rVV10 at one k-point, without spin. A cell counts as relaxed if no force is over 0.15 eV/Å. A learned potential proposes how the ions follow a strain or a field, and directions in which it slides are pinned. That can leave one cell's modulus a fifth too high. The moduli are Voigt's averages, an upper bound. Neighbours are counted within 0.4 Å of the sum of their covalent radii but not across four-membered rings, and their means are over the atoms other than hydrogen. The mean bond length averages each kind of bond's median, and leaves out bonds to hydrogen. The formation energy is from the elements' crystals and molecules, whose runs had their own cutoff and k-meshes, with no correction. The electrons' responses are plain r²SCAN's. The spectrum is of independent electrons on a finer mesh, with the empty bands raised by HSE06's shift. The index is at 633 nm, from ε∞ in a finite field, with that spectrum's dispersion. A defect's absorption can pull a cell's index below √ε∞.", "check_against_measurements": {"summary": "Against measurements on deposited films, at their measured densities, this method's mean error, and its root-mean-square error in a change, were: Young's modulus 15% high and 31% (9 cases, and 4 with no value); index 31% high and 76% (10 cases, and 7 with no value); dielectric constant κ 4% low and 23% (13 cases, and 1 with no value). Over amorphous materials of all sorts, they were 1% high and 2% for 50 bond lengths, and 1% high and 13% for 53 coordination numbers. The index did no better than predicting no change. No formation energy or thermal conductivity was compared.", "properties": {"Young's modulus": {"bar": "missed, with an error in a change of 31%, against a bar of 22% and 143% for predicting no change", "least_change_taken_as_resolved": "37%"}, "dielectric constant κ": {"bar": "missed, with an error in a change of 23%, against a bar of 15% and 40% for predicting no change", "least_change_taken_as_resolved": "27%"}, "mean bond length": {"bar": "missed, with an error in a change of 2.7% among films, against a bar of 2% and 22% for predicting no change", "least_change_taken_as_resolved": "4%"}, "mean coordination number": {"bar": "missed, with an error in a change of 13% (15% among films), against a bar of 10% and 69% for predicting no change", "least_change_taken_as_resolved": "17%"}}, "failed": {"refractive index": "an error in a change of 76%, against a bar of 3.5% and 18% for predicting no change"}}, "atoms_in_the_cell": {"C": 69, "H": 27, "N": 7, "Si": 16}, "density_g_per_cm3": 2.253, "youngs_modulus_gpa": 178.352, "mean_coordination": 3.402, "mean_bond_length_angstrom": 1.617, "formation_energy_ev_per_atom": 0.17, "pressure_gpa": 2.494, "bulk_modulus_gpa": 131.058, "shear_modulus_gpa": 70.042, "hse06_gap_between_levels_at_gamma_ev": 0.559, "failures": ["It gave no response to a field. Its ε∞ was very uneven or far too large, as a level in the gap can make it, and is left out."], "structure_from_the_learned_potential": {"cubic_cell_side_angstrom": 10.113, "positions_angstrom": {"C": [[0.476, 9.463, 5.467], [5.466, 2.543, 6.469], [7.304, 7.421, 3.326], [4.823, 9.298, 0.056], [0.372, 4.991, 2.324], [9.353, 4.153, 1.801], [2.814, 8.657, 1.254], [7.318, 7.09, 1.966], [5.078, 3.743, 9.828], [0.415, 5.891, 8.745], [7.723, 6.477, 4.341], [8.09, 1.406, 7.721], [0.554, 9.752, 4.061], [5.911, 2.439, 5.096], [1.64, 5.458, 4.471], [0.767, 9.507, 7.813], [8.45, 4.152, 4.965], [1.727, 9.188, 3.528], [3.133, 2.48, 4.231], [7.662, 6.911, 5.754], [8.036, 0.436, 8.67], [8.058, 5.473, 0.144], [0.868, 8.989, 0.075], [1.117, 4.515, 3.405], [8.092, 4.812, 2.492], [5.909, 1.093, 4.517], [0.358, 0.094, 6.604], [9.173, 2.185, 7.236], [9.562, 9.849, 1.874], [9.104, 3.63, 7.463], [0.539, 6.359, 1.83], [0.159, 1.594, 6.55], [2.706, 8.916, 4.563], [7.789, 5.907, 1.518], [2.143, 8.272, 0.002], [7.107, 9.852, 1.197], [8.541, 9.995, 0.852], [8.832, 4.168, 0.34], [5.761, 4.038, 8.648], [4.121, 9.06, 1.249], [6.963, 8.069, 6.061], [4.086, 9.137, 8.874], [3.939, 2.85, 0.176], [3.33, 1.907, 7.546], [6.23, 0.886, 3.179], [8.95, 1.361, 3.631], [6.72, 9.968, 8.862], [1.907, 8.473, 7.661], [5.796, 0.013, 5.41], [2.801, 8.624, 8.892], [0.612, 9.252, 1.413], [4.639, 1.524, 6.942], [6.844, 8.728, 3.651], [8.26, 6.073, 6.827], [4.674, 9.125, 7.449], [1.796, 8.996, 2.165], [3.571, 3.188, 1.631], [6.497, 8.943, 5.031], [6.679, 9.786, 2.67], [3.03, 3.45, 7.545], [1.074, 5.695, 5.702], [8.12, 5.172, 3.95], [0.214, 9.637, 9.148], [6.214, 9.717, 0.112], [3.471, 6.295, 7.484], [5.814, 3.771, 7.204], [9.643, 0.224, 3.23], [5.009, 0.203, 6.601], [9.025, 0.003, 9.597]], "H": [[1.086, 2.142, 6.678], [1.189, 6.901, 2.508], [1.121, 2.001, 2.261], [3.124, 1.43, 8.502], [4.581, 9.336, 2.182], [8.154, 3.303, 0.26], [2.612, 2.579, 5.179], [6.996, 7.816, 1.246], [6.864, 2.923, 4.879], [0.864, 2.28, 0.032], [6.015, 0.561, 8.43], [6.22, 1.743, 2.511], [9.716, 6.906, 1.733], [9.484, 3.134, 2.142], [2.086, 3.613, 7.01], [3.463, 1.445, 4.12], [2.618, 1.406, 6.886], [4.109, 1.794, 10.098], [7.292, 4.06, 2.362], [0.645, 8.405, 5.648], [7.106, 1.763, 7.456], [3.757, 6.428, 8.527], [8.833, 8.013, 8.817], [5.425, 4.007, 3.092], [4.322, 2.644, 2.197], [8.284, 1.773, 2.886], [2.83, 9.763, 5.239]], "N": [[3.34, 7.804, 4.957], [3.779, 6.235, 2.598], [5.304, 4.831, 0.606], [4.291, 5.035, 5.127], [6.526, 7.01, 8.771], [1.086, 2.972, 9.44], [2.673, 5.22, 0.14]], "Si": [[6.358, 8.369, 7.811], [1.565, 6.497, 7.391], [4.158, 4.74, 6.809], [3.351, 6.169, 4.162], [2.612, 3.715, 9.35], [1.428, 6.378, 0.131], [9.98, 4.101, 9.037], [8.571, 6.597, 8.676], [3.476, 7.96, 6.706], [2.095, 2.968, 2.795], [6.352, 5.547, 9.533], [7.529, 4.365, 6.706], [4.65, 3.59, 4.257], [9.631, 4.953, 6.191], [9.428, 2.513, 4.869], [3.831, 5.067, 1.468]]}}, "structure_relaxed_by_dft": {"cubic_cell_side_angstrom": 10.113, "positions_angstrom": {"C": [[0.528, 9.507, 5.447], [5.477, 2.556, 6.447], [7.285, 7.405, 3.35], [4.808, 9.262, 0.07], [0.374, 5.014, 2.335], [9.355, 4.156, 1.802], [2.803, 8.621, 1.248], [7.311, 7.08, 1.968], [5.102, 3.705, 9.823], [0.46, 5.871, 8.75], [7.702, 6.473, 4.367], [8.046, 1.48, 7.815], [0.585, 9.802, 4.054], [5.907, 2.425, 5.087], [1.691, 5.498, 4.45], [0.724, 9.493, 7.797], [8.393, 4.125, 4.97], [1.753, 9.201, 3.528], [3.127, 2.489, 4.221], [7.665, 6.913, 5.775], [8.006, 0.434, 8.697], [8.076, 5.488, 0.115], [0.846, 8.976, 0.078], [1.134, 4.535, 3.399], [8.107, 4.81, 2.481], [5.913, 1.087, 4.506], [0.298, 0.092, 6.616], [9.117, 2.2, 7.275], [9.555, 9.857, 1.886], [9.119, 3.648, 7.473], [0.533, 6.383, 1.816], [0.077, 1.586, 6.57], [2.727, 8.94, 4.545], [7.803, 5.919, 1.508], [2.129, 8.287, 10.102], [7.095, 9.835, 1.2], [8.525, 9.976, 0.864], [8.84, 4.168, 0.334], [5.769, 4.014, 8.638], [4.145, 8.944, 1.252], [6.951, 8.062, 6.093], [4.054, 9.155, 8.865], [3.953, 2.826, 0.16], [3.305, 1.919, 7.514], [6.213, 0.871, 3.156], [8.932, 1.389, 3.631], [6.696, 9.987, 8.902], [1.883, 8.437, 7.638], [5.826, 0.026, 5.417], [2.787, 8.617, 8.87], [0.603, 9.24, 1.414], [4.627, 1.541, 6.929], [6.841, 8.718, 3.671], [8.29, 6.08, 6.846], [4.669, 9.173, 7.446], [1.802, 8.975, 2.158], [3.571, 3.153, 1.622], [6.499, 8.941, 5.054], [6.671, 9.771, 2.677], [3.015, 3.455, 7.524], [1.092, 5.718, 5.676], [8.107, 5.155, 3.965], [0.191, 9.623, 9.145], [6.191, 9.714, 0.132], [3.491, 6.308, 7.458], [5.819, 3.772, 7.182], [9.655, 0.289, 3.216], [5.018, 0.236, 6.605], [9.006, 10.079, 9.601]], "H": [[1.017, 2.109, 6.725], [1.16, 6.949, 2.499], [1.095, 1.976, 2.277], [3.086, 1.429, 8.466], [4.635, 9.129, 2.199], [8.157, 3.302, 0.256], [2.606, 2.607, 5.171], [6.985, 7.811, 1.25], [6.841, 2.932, 4.834], [0.886, 2.328, 0.109], [5.987, 0.566, 8.457], [6.204, 1.722, 2.478], [9.714, 6.931, 1.665], [9.497, 3.131, 2.141], [2.068, 3.638, 6.994], [3.454, 1.449, 4.102], [2.597, 1.421, 6.84], [4.085, 1.765, 10.065], [7.291, 4.076, 2.334], [0.825, 8.477, 5.623], [7.075, 1.95, 7.719], [3.794, 6.449, 8.498], [8.773, 8.001, 8.852], [5.467, 3.95, 3.073], [4.314, 2.603, 2.198], [8.221, 1.785, 2.917], [2.789, 9.756, 5.27]], "N": [[3.421, 7.823, 4.922], [3.847, 6.209, 2.577], [5.364, 4.766, 0.617], [4.324, 5.034, 5.106], [6.305, 7.017, 8.802], [1.103, 2.948, 9.447], [2.716, 5.21, 0.131]], "Si": [[6.328, 8.347, 7.838], [1.589, 6.511, 7.378], [4.165, 4.754, 6.801], [3.407, 6.197, 4.14], [2.628, 3.709, 9.34], [1.464, 6.371, 0.147], [10.001, 4.082, 9.039], [8.732, 6.561, 8.675], [3.499, 7.985, 6.674], [2.073, 2.958, 2.785], [6.352, 5.543, 9.511], [7.54, 4.379, 6.739], [4.641, 3.593, 4.228], [9.654, 4.925, 6.131], [9.432, 2.532, 4.886], [3.883, 5.033, 1.453]]}}, "run_times": ["melt and quenches on learned NEPs in LAMMPS, and an anneal on PET-MAD-S 1.6, 6 runs (116 to 119 atoms): 6,453 to 7,097 s each on 4 vCPUs (AMD EPYC).", "r²SCAN+rVV10 relaxation in VASP, 5 runs (116 to 119 atoms): 419 to 567 s each on 16 vCPUs (AMD EPYC, Intel Xeon).", "r²SCAN response to a field in VASP, with no result, 2 runs: 36 to 53 s each on 16 vCPUs (Intel Xeon).", "r²SCAN+rVV10 elastic constants in VASP, 5 runs (116 to 119 atoms): 634 to 971 s each on 16 vCPUs (AMD EPYC).", "HSE06 levels in VASP, 3 runs (117 to 119 atoms): 80 to 98 s each on 16 vCPUs (AMD EPYC).", "r²SCAN optical spectrum in VASP, 3 runs (117 to 119 atoms): 273 to 535 s each on 16 vCPUs (AMD EPYC, Intel Xeon).", "r²SCAN response to a field in VASP (119 atoms): 2,428 s on 16 vCPUs (AMD EPYC).", "r²SCAN+rVV10 force constants in VASP (119 atoms): 515 s on 16 vCPUs (AMD EPYC)."]}